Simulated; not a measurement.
{"title": "On fluorinated monoclinic HfO₂(-111), with 18.3 F per nm², one Hf atom takes 3 Br in exchange for the surface's halide", "sort": "ligand exchange", "process": "A model of a step in thermal atomic layer etching. Materials and reagents are varied systematically, so this pair needn't be a known or workable etch.", "surface": "fluorinated monoclinic HfO₂(-111), with 18.3 F per nm². The reacting atom is one of the top Hf atoms, chosen for its bonds to F. As prepared it has 5 F and 3 O as neighbours, of which 1 F is terminal. But the starting surface here is a rebuilt form that a search found, 1.19 eV below the prepared one in r²SCAN+rVV10, in which the Hf atom has already come out onto the surface, 6.3 Å from its site, and has 6 F as neighbours. An O and an F have also traded sites 8 Å from that atom, which gives 0.2 eV of that gain.", "notation": "Each energy is that of its equation's right side less the left, so it's negative where energy is released. What isn't in square brackets is a gas.", "series": [{"series": "On fluorides and fluorinated surfaces, a metal atom takes 3 Br in exchange for the surface's halide", "what_changes": "the surface", "here": "fluorinated monoclinic HfO₂(-111), with 18.3 F per nm²"}, {"series": "On surfaces of HfO₂ that end in a halide, a metal atom takes 3 Br in exchange for the surface's halide", "what_changes": "the face or the site", "here": "fluorinated monoclinic HfO₂(-111), with 18.3 F per nm²"}, {"series": "On fluorinated monoclinic HfO₂(-111), with 18.3 F per nm², one Hf atom takes 3 of an anionic ligand in exchange for the surface's halide", "what_changes": "the ligand", "here": "Br"}, {"series": "On fluorinated monoclinic HfO₂(-111), with 18.3 F per nm², one Hf atom takes one Br after another", "what_changes": "their number", "here": 3}], "method": {"slab": "The slab was cut from the bulk crystal, with 3 trilayers, of which the lowest is held. Some of the top layer's O were each exchanged for two F, at places that were sought with the learned potential PET-MAD and ranked in r²SCAN+rVV10. That layer is an oxyfluoride, with about a quarter of the F below the surface. Its back has the same ending, which is held too. For this record DFT relaxed all but the 48 held atoms of the slab's 132 (Hf₃₆O₄₈F₄₈), in a periodic cell of 11.87 by 12.09 Å at 114° (1.31 nm²) that is 30 Å high.", "dft": "Plane-wave PAW DFT in our DFT code, with a cutoff of 570 eV (around which the plane waves fade out), the Γ point alone, Gaussian smearing of 0.02 eV and a dipole correction. Each gas is one molecule in a box, at the same cutoff. Structures were converged on r²SCAN+rVV10's own forces, to 0.03 eV/Å unless a doubt says otherwise, by our optimiser, in which a learned potential only chooses the next point. Each energy is then a single point with a search for lower electronic states, magnetic ones included. The values in HSE06-D3(BJ), rev-vdW-DF2, RPBE and ωB97M-V are such single points on r²SCAN+rVV10's structures, and not those methods' own minima or saddles. RPBE has no dispersion term, so can put a state that dispersion binds, as it does a large adsorbed molecule, far too high.", "search": "Each changed surface was searched with the potential PET-MAD-S 1.6, learned from r²SCAN without spin, with D3(BJ) added, in 432 to 816 relaxations from random starts, short hot dynamics, ligands placed anew and hops of anions. Only forms in which every ligand is whole and bonded to the reacting atom, and no other metal atom has moved by over 1.6 Å, were counted. Those counts include a deeper search, from new starts and with more moves of anions, for the starting surface, the surface with 2 Br on its Hf atom and 2 F fewer, the surface with 3 Br on its Hf atom and 3 F fewer and the surface without its Hf atom and 4 F. The prepared surface stays the start unless DFT puts another form over 0.1 eV lower. A further search began from a form of the state before that DFT had relaxed. More starts were then made from these states' forms and their relatives' (with other ligands, or more or fewer, on this slab or a like one), and most were first relaxed and ranked with a second learned potential. Such a start led DFT to the given form of [the starting surface] and [the surface without its Hf atom and 4 F]. This record's counts and times leave out that ranking, and the starts that weren't kept. Molecules' shapes and spins were searched with the learned potential OrbMol-v2. DFT relaxed the lowest one or few of each, and its own lowest is given. A lower form may exist."}, "known_errors": ["This sort missed our check against the temperatures at which chlorosilanes and TiCl₄ begin to etch fluoride powders, which tests only an order. Over 17 cases, the energy of an atom's whole removal from one flat face in r²SCAN+rVV10 put 28 of 38 like pairs (74%) in the measured order, where the mark was 75% and chance gives 50%. Those cases rest on seven slabs, and no other ligand or sort of surface was tested.", "A search with twice the effort and another seed led DFT to a form of one of the changed surfaces over 0.1 eV lower in 11 of 46 repeated cases (by up to 1.33 eV). Those repeats were made without any deeper search. On halides, slabs with 1.5 to 2.1 times the atoms changed 12 cases' energies by 0.076 eV on average (2.1% of their mean size), and by at most 0.22. VASP, on the same structures and where it found the same total moments, changed 26 cases' energies by 0.035 eV on average (1.3% of their mean size), and by at most 0.18. A finer k-mesh changed 24 cases' energies by 0.007 eV on average (0.2% of their mean size), and by at most 0.08.", "With two or more ligands on the atom, one search alone can miss a far lower form. ", "Molecules and crystals passed our check of the changes between like cases, against measured or tabulated enthalpies, which include the vibrations that these energies lack. r²SCAN+rVV10's mean errors, with their shares of the enthalpies' mean size, were 0.17 eV (5%) for 19 sublimations of halides, 0.10 eV (9%) for 13 gaseous dimers and adducts, 0.31 eV (33%) for 9 gas reactions that each exchange two to four F for Cl (half of it from InF₃ alone) and 0.33 eV (35%) for 4 reactions that form gaseous acetylacetonates. In the first two groups its values mostly lie above the enthalpies. On r²SCAN+rVV10's structures the four shares were 4, 8, 50 and 52% in HSE06-D3(BJ); 11, 10, 39 and 46% in rev-vdW-DF2; 43, 42, 41 and 53% in RPBE; 4, 5, 35 and 24% in ωB97M-V.", "Energies are electronic ones, extrapolated to no smearing, with no zero-point, thermal or entropy terms and no spin–orbit coupling. They hold for this slab and coverage, and the slab's size wasn't varied for this case.", "These are differences between minima. No barrier was calculated, nor any decomposition of the ligands, and each gas is the one written molecule, though some would condense or form larger ones."], "values": [{"quantity": "energy to take up the last ligand from its acid", "definition": "[the surface with 2 Br on its Hf atom and 2 F fewer] + HBr → [the surface with 3 Br on its Hf atom and 3 F fewer] + HF", "eV": {"r²SCAN+rVV10": 0.28, "HSE06-D3(BJ)": 0.13, "rev-vdW-DF2": 0.29, "RPBE": 0.38, "ωB97M-V": 0.27}, "agreement": "The 4 methods with dispersion agree on the sign, and span 0.16 eV, or 57% of r²SCAN+rVV10's value. RPBE, without dispersion, has the same sign as r²SCAN+rVV10."}, {"quantity": "energy for the atom to leave with its ligands", "definition": "[the surface with 3 Br on its Hf atom and 3 F fewer] → [the surface without its Hf atom and 4 F] + HfFBr₃", "eV": {"r²SCAN+rVV10": 2.57, "HSE06-D3(BJ)": 2.56, "rev-vdW-DF2": 2.0, "RPBE": 0.59, "ωB97M-V": 2.72}, "agreement": "The 4 methods with dispersion agree on the sign, and span 0.72 eV, or 28% of r²SCAN+rVV10's value. RPBE, without dispersion, has the same sign as r²SCAN+rVV10."}, {"quantity": "energy for the atom to leave as its plain halide", "definition": "[the starting surface] → [the surface without its Hf atom and 4 F] + HfF₄", "eV": {"r²SCAN+rVV10": 2.78, "HSE06-D3(BJ)": 2.59, "rev-vdW-DF2": 2.19, "RPBE": 1.03, "ωB97M-V": 2.87}, "agreement": "The 4 methods with dispersion agree on the sign, and span 0.68 eV, or 24% of r²SCAN+rVV10's value. RPBE, without dispersion, has the same sign as r²SCAN+rVV10."}, {"quantity": "energy of the whole removal from this site", "definition": "[the starting surface] + 3 HBr → [the surface without its Hf atom and 4 F] + HfFBr₃ + 3 HF", "eV": {"r²SCAN+rVV10": 3.34, "HSE06-D3(BJ)": 2.91, "rev-vdW-DF2": 2.85, "RPBE": 1.71, "ωB97M-V": 3.43}, "agreement": "The 4 methods with dispersion agree on the sign, and span 0.58 eV, or 17% of r²SCAN+rVV10's value. RPBE, without dispersion, has the same sign as r²SCAN+rVV10."}, {"quantity": "energy to take up the last ligand from another reagent", "definition": "[the surface with 2 Br on its Hf atom and 2 F fewer] + SiBr₄ → [the surface with 3 Br on its Hf atom and 3 F fewer] + SiFBr₃", "eV": {"r²SCAN+rVV10": -0.27, "HSE06-D3(BJ)": -0.28, "rev-vdW-DF2": -0.19, "RPBE": -0.08, "ωB97M-V": -0.27}, "agreement": "The 4 methods with dispersion agree on the sign, and span 0.09 eV, or 33% of r²SCAN+rVV10's value. RPBE, without dispersion, has the same sign as r²SCAN+rVV10."}, {"quantity": "energy of the whole removal from this site by that reagent", "definition": "[the starting surface] + 3 SiBr₄ → [the surface without its Hf atom and 4 F] + HfFBr₃ + 3 SiFBr₃", "eV": {"r²SCAN+rVV10": 1.69, "HSE06-D3(BJ)": 1.69, "rev-vdW-DF2": 1.41, "RPBE": 0.34, "ωB97M-V": 1.83}, "agreement": "The 4 methods with dispersion agree on the sign, and span 0.42 eV, or 25% of r²SCAN+rVV10's value. RPBE, without dispersion, has the same sign as r²SCAN+rVV10."}], "states": {"about": "All of these are r²SCAN+rVV10's, unless a key names another method. An atom's number is its place in the cell, and a bonded neighbour is any atom within about 1.3 times the sum of the covalent radii. A slab's gap and edges are those of the whole thin slab at its k-points, surface states and underside included, so they aren't the material's own. Where a molecule has no bound empty level, its LUMO is a state of its box. The dipole is the whole cell's, and is positive where its positive end is on top. Numbers differ from state to state. Positions are those of the reacting atom, its ligands and their bonded neighbours, or of the atoms around a vacancy, with the vacuum along +z.", "each": [{"state": "the starting surface", "formula": "Hf₃₆O₄₈F₄₈", "other_starts_relaxed_by_dft_lie_higher_by_eV": [0.22, 0.35, 0.62, 0.67, 0.68, 0.76, 0.77, 0.9, 1.19], "bonded_neighbours_Å": {"Hf112": "F127 1.88, F131 1.89, F95 1.89, F125 2.19, F130 2.20, F128 2.22"}, "bonds_that_tie_it_to_the_surface_Å": {"Hf112": [2.19, 2.2, 2.22]}, "bader_charges_e": {"Hf112": 2.85}, "gap_eV": {"r²SCAN+rVV10": 5.09, "HSE06-D3(BJ)": 6.27}, "band_edges_from_the_vacuum_eV": {"r²SCAN+rVV10": {"highest_filled": -9.91, "lowest_empty": -4.83}, "HSE06-D3(BJ)": {"highest_filled": -10.78, "lowest_empty": -4.51}}, "dipole_e_Å": -0.24, "positions_Å": "F95 0.26 -3.77 18.75; Hf112 -0.50 -2.18 18.07; F125 -1.22 -0.74 16.59; F127 -1.98 -1.86 19.19; F128 0.85 -2.43 16.33; F130 -1.84 -3.41 16.84; F131 0.70 -0.86 18.68"}, {"state": "the surface with 2 Br on its Hf atom and 2 F fewer", "formula": "Hf₃₆O₄₈Br₂F₄₆", "other_starts_relaxed_by_dft_lie_higher_by_eV": [0.28, 0.35, 0.35, 0.4, 1.7, 1.84, 1.88, 2.0], "bonded_neighbours_Å": {"Hf111": "F120 1.87, F115 2.18, F128 2.20, F119 2.21, Br132 2.48, Br131 2.48"}, "bonds_that_tie_it_to_the_surface_Å": {"Hf111": [2.18, 2.2, 2.21]}, "ligands'_bonds_to_metal_atoms_Å": ["Br: Br131–Hf111 2.48", "Br: Br132–Hf111 2.48"], "rise_from_its_starting_place_Å": 0.02, "bader_charges_e": {"Hf111": 2.62, "Br131": -0.59, "Br132": -0.57, "sum over the ligands": -1.16}, "gap_eV": {"r²SCAN+rVV10": 3.05, "HSE06-D3(BJ)": 3.89}, "dipole_e_Å": -0.26}, {"state": "the surface with 3 Br on its Hf atom and 3 F fewer", "formula": "Hf₃₆O₄₈Br₃F₄₅", "other_starts_relaxed_by_dft_lie_higher_by_eV": [0.27, 0.27, 0.34, 1.98, 1.99, 1.99, 1.99], "bonded_neighbours_Å": {"Hf111": "F115 2.17, F127 2.19, F119 2.22, Br131 2.47, Br130 2.47, Br132 2.48"}, "bonds_that_tie_it_to_the_surface_Å": {"Hf111": [2.17, 2.19, 2.22]}, "ligands'_bonds_to_metal_atoms_Å": ["Br: Br130–Hf111 2.47", "Br: Br131–Hf111 2.47", "Br: Br132–Hf111 2.48"], "rise_from_its_starting_place_Å": 0.03, "bader_charges_e": {"Hf111": 2.49, "Br130": -0.56, "Br131": -0.56, "Br132": -0.57, "sum over the ligands": -1.69}, "gap_eV": {"r²SCAN+rVV10": 2.96, "HSE06-D3(BJ)": 3.78}, "band_edges_from_the_vacuum_eV": {"r²SCAN+rVV10": {"highest_filled": -7.75, "lowest_empty": -4.8}, "HSE06-D3(BJ)": {"highest_filled": -8.26, "lowest_empty": -4.47}}, "dipole_e_Å": -0.22, "positions_Å": "Hf111 -0.53 -2.14 18.10; F115 -1.22 -0.74 16.59; F119 0.81 -2.39 16.35; F127 -1.80 -3.38 16.82; Br130 0.94 -0.38 19.01; Br131 -2.54 -1.80 19.48; Br132 0.50 -4.19 19.05"}, {"state": "HBr", "formula": "HBr", "bonded_neighbours_Å": {"H1": "Br2 1.42"}, "bader_charges_e": {"H1": 0.13, "Br2": -0.13}}, {"state": "HF", "formula": "HF", "bonded_neighbours_Å": {"H1": "F2 0.92"}, "bader_charges_e": {"H1": 0.72, "F2": -0.72}}, {"state": "the surface without its Hf atom and 4 F", "formula": "Hf₃₅O₄₈F₄₄", "other_starts_relaxed_by_dft_lie_higher_by_eV": [0.29, 0.32, 0.35, 0.35, 0.69, 0.93, 1.0, 1.0, 1.02, 1.18], "bonded_neighbours_Å": {"F124": "Hf105 1.89", "F126": "Hf111 1.89", "F121": "Hf103 1.89", "Hf105": "F124 1.89, F100 2.22, O93 2.11, O110 2.14, O88 2.18, O86 2.21, O80 2.23", "F123": "Hf106 1.90", "Hf112": "F127 1.87, F116 2.10, F99 2.22, F113 2.43, O85 2.05, O110 2.12, O88 2.14", "Hf106": "F123 1.90, F119 2.18, O89 2.10, O108 2.12, O85 2.14, O91 2.23, O79 2.27"}, "gap_eV": {"r²SCAN+rVV10": 5.04, "HSE06-D3(BJ)": 6.23}, "dipole_e_Å": -0.01, "positions_Å": "Hf105 -3.50 9.35 14.50; Hf106 2.61 13.06 14.53; Hf112 -0.61 10.79 15.18; F121 -6.46 10.78 16.63; F123 2.82 12.85 16.41; F124 -3.72 9.42 16.38; F126 -7.11 7.24 16.94"}, {"state": "HfFBr₃", "formula": "HfBr₃F", "bonded_neighbours_Å": {"Hf1": "F2 1.87, Br4 2.45, Br3 2.45, Br5 2.45"}, "bader_charges_e": {"Hf1": 2.38, "F2": -0.67, "Br3": -0.57, "Br4": -0.57, "Br5": -0.57}, "homo_lumo_gap_eV": {"r²SCAN+rVV10": 5.25, "HSE06-D3(BJ)": 6.05}, "positions_Å": "Hf1 8.45 8.46 7.98; F2 8.55 9.75 6.63; Br3 8.26 6.25 6.92; Br4 10.50 8.60 9.33; Br5 6.48 8.92 9.36"}, {"state": "HfF₄", "formula": "HfF₄", "bonded_neighbours_Å": {"Hf1": "F5 1.89, F2 1.89, F4 1.89, F3 1.89"}, "bader_charges_e": {"Hf1": 2.78, "F5": -0.69}}, {"state": "SiBr₄", "formula": "SiBr₄", "bonded_neighbours_Å": {"Si1": "Br4 2.19, Br3 2.19, Br5 2.19, Br2 2.19"}, "bader_charges_e": {"Si1": 2.72, "Br5": -0.68}}, {"state": "SiFBr₃", "formula": "SiBr₃F", "bonded_neighbours_Å": {"Si1": "F2 1.58, Br3 2.18, Br4 2.18, Br5 2.18"}, "bader_charges_e": {"Si1": 2.94, "F2": -0.86, "Br5": -0.69}}]}, "run_times": ["r²SCAN+rVV10 relaxation in our DFT code, with the learned potential PET-MAD choosing the steps, 53 runs (127 to 132 atoms): 49 to 389 s each on 16 vCPUs (AMD EPYC, AMD EPYC 9755, Intel Xeon).", "r²SCAN+rVV10 single point in our DFT code, with a search for lower electronic states, 53 runs (127 to 132 atoms): 107 to 567 s each on 16 vCPUs (AMD EPYC, AMD EPYC 9755, Intel Xeon).", "search for low forms with the learned potential PET-MAD and D3(BJ), 15 runs (127 to 132 atoms): 577 to 7,821 s each on 16 vCPUs (AMD EPYC, Intel Xeon).", "search for low forms with the learned potential PET-MAD and D3(BJ), 2 runs (132 atoms): 2,645 to 3,143 s each on 32 vCPUs (AMD EPYC).", "rev-vdW-DF2 single point in our DFT code, with a search for lower electronic states, 5 runs (127 to 132 atoms): 71 to 202 s each on 16 vCPUs (AMD EPYC, AMD EPYC 9755, Intel Xeon).", "RPBE single point in our DFT code, with a search for lower electronic states, 5 runs (127 to 132 atoms): 51 to 153 s each on 16 vCPUs (AMD EPYC, AMD EPYC 9755, Intel Xeon).", "HSE06-D3(BJ) single point in our DFT code, with a search for lower electronic states, 3 runs (127 to 132 atoms): 23 to 25 s each on one H100.", "ωB97M-V single point in our DFT code, with a search for lower electronic states, 3 runs (127 to 132 atoms): 56 to 64 s each on one H100.", "HSE06-D3(BJ) single point in our DFT code, with a search for lower electronic states, 2 runs (132 atoms): 1,114 to 1,168 s each on 16 vCPUs (Intel Xeon, Intel Xeon 6975P-C).", "ωB97M-V single point in our DFT code, with a search for lower electronic states, 2 runs (132 atoms): 2,605 to 3,743 s each on 16 vCPUs (AMD EPYC, Intel Xeon).", "search for a molecule's low forms with the learned potential OrbMol-v2, 6 runs (2 to 5 atoms): 9 to 16 s each on 8 vCPUs (AMD EPYC, Intel Xeon).", "r²SCAN+rVV10 relaxation of a molecule in our DFT code, with the learned potential OrbMol-v2 choosing the steps, 6 runs (2 to 5 atoms): 12 to 49 s each on 16 vCPUs (AMD EPYC, Intel Xeon).", "r²SCAN+rVV10 single point of a molecule in our DFT code, with a search for lower electronic states, 6 runs (2 to 5 atoms): 32 to 57 s each on 8 vCPUs (AMD EPYC).", "rev-vdW-DF2 single point of a molecule in our DFT code, with a search for lower electronic states, 6 runs (2 to 5 atoms): 18 to 77 s each on 8 vCPUs (AMD EPYC, Intel Xeon).", "RPBE single point of a molecule in our DFT code, with a search for lower electronic states, 6 runs (2 to 5 atoms): 9 to 41 s each on 8 vCPUs (AMD EPYC, Intel Xeon).", "HSE06-D3(BJ) single point of a molecule in our DFT code, with a search for lower electronic states, 2 runs (2 atoms): 19 to 21 s each on 8 vCPUs (AMD EPYC).", "ωB97M-V single point of a molecule in our DFT code, with a search for lower electronic states, 2 runs (2 atoms): 59 to 66 s each on 8 vCPUs (AMD EPYC).", "HSE06-D3(BJ) single point of a molecule in our DFT code, with a search for lower electronic states (5 atoms): 34 s on 16 vCPUs (AMD EPYC).", "ωB97M-V single point of a molecule in our DFT code, with a search for lower electronic states (5 atoms): 191 s on 16 vCPUs (Intel Xeon).", "HSE06-D3(BJ) single point of a molecule in our DFT code, with a search for lower electronic states, 3 runs (5 atoms): 11 s each on one H200.", "ωB97M-V single point of a molecule in our DFT code, with a search for lower electronic states, 2 runs (5 atoms): 17 s each on one H100.", "ωB97M-V single point of a molecule in our DFT code, with a search for lower electronic states (5 atoms): 17 s on one H200."]}